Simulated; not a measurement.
{"material": "TaRh₃ on GaP(001)", "family": "metallic compounds on III–V and II–VI semiconductors", "design": {"semiconductor": "GaP", "face": "(001)", "contact": "TaRh3"}, "name": "TaRh₃ on GaP(001)", "semiconductor": "GaP", "semiconductor_face": "(001)", "contact": "TaRh3", "contact_structure": "relaxed from COD 1537859", "contact_space_group": "Pm-3m", "spin": "none, so any magnetic order is left out", "terminating_element": null, "segregated_element": null, "method": "Periodic cells of alternating semiconductor and contact, each with two interfaces and its own orientation of the contact, which takes the strain. The learned potential PET-MAD chose each cell's endings and arrangement. Our DFT code then relaxed all but the semiconductor's middle in r²SCAN (PAW, 480 eV). A barrier joins r²SCAN's Fermi level to the bulk's HSE06 band edges through the electrostatic potential in that middle, with spin–orbit coupling in the valence edge. It and the interface energy are means of the cell's two interfaces. The interface energy is against the bulk semiconductor and the strained contact, whose strain energy is the learned potential's, at the chemical potentials given, which are in the middle of any range that is left free, and against the pure element for any added atoms. That with no reservoir has each cell at the potentials that favour it least, of those that the two crystals allow. A relaxation has settled once its forces are under 0.12 eV/Å and the next step promises under 0.03 eV, or once they are under 0.35 eV/Å and two steps have gained under 0.03 eV.", "check_against_measurements": {"summary": "This method failed its comparison with measurements on such contacts. Against 47 published barriers of cleanly laid contacts on III–V crystals, nearly all pure metals and two on an antimony-covered face, it was 0.30 eV off (root mean square), and 0.19 eV too low on average. The difference between two contacts on one crystal was 0.22 eV off, which is worse than the 0.17 eV of predicting none, though the difference between two semiconductors under one metal did beat that. These compounds, the ordered alloys and interface energies are unchecked. So these values are this method's, and aren't known to be a real contact's.", "properties": {}}, "notes": ["every interface is clean and at 0 K; the search lets the outer 3 to 4 Å of each crystal mix, which for a reactive metal can take up most or all of the contact, as that may be only 11 Å thick", "the search is short and can miss the lowest arrangement, and the barriers have no image lowering or band bending", "the k-mesh is shifted to leave out the zone's centre, so states at a band's very edge aren't sampled; a negative barrier means that the Fermi level lies in the band, and its size is rough", "VASP supplied the band edges' small steps from the k-mesh to the true extrema, and the spin–orbit shift"], "caution": "Some of these results are doubtful; see the notes after them.", "electron_barrier_eV": 1.02, "hole_barrier_eV": 1.21, "hse06_band_gap_eV": 2.23, "interface_energy_J_per_m2": -0.07, "interface_energy_with_no_reservoir_J_per_m2": 0.68, "values_are": "means over the cells", "cells_without_a_result": 0, "barrier_standard_error_eV": 0.14, "barrier_standard_error_is": "from the 0.14 eV by which such a contact's cells usually scatter", "chemical_potentials_against_the_elements_eV": {"Ga": -0.53, "P": -0.53, "Ta": -1.3, "Rh": -0.43}, "cells": [{"contact_face": "(100)", "contact_strains_percent": [-0.3, -0.3], "area_angstrom2": 59.4, "formula": "Ga32P36Rh44Ta12", "electron_barrier_eV": 1.02, "hole_barrier_eV": 1.21, "interface_energy_J_per_m2": -0.07, "k_mesh": [4, 4, 1], "largest_force_eV_per_angstrom": 0.027, "relaxation_settled": true, "thickest_mixed_layer_angstrom": 0.0, "contact_atoms": 56, "contact_atoms_over_3.6_angstrom_from_the_semiconductors": 32, "structure_from_the_learned_potential": {"lattice_angstrom": [[7.707, 0.0, 0.0], [0.0, 7.707, 0.0], [-0.005, 0.007, 36.2]], "species": ["Rh", "Rh", "Rh", "Rh", "Ta", "Ta", "Ta", "Ta", "Rh", "Rh", "Rh", "Rh", "Rh", "Rh", "Rh", "Rh", "P", "P", "P", "P", "Ga", "Ga", "Ga", "Ga", "P", "P", "P", "P", "Ga", "Ga", "Ga", "Ga", "P", "P", "P", "P", "Ga", "Ga", "Ga", "Ga", "P", "P", "P", "P", "Ga", "Ga", "Ga", "Ga", "P", "P", "P", "P", "Ga", "Ga", "Ga", "Ga", "P", "P", "P", "P", "Ga", "Ga", "Ga", "Ga", "P", "P", "P", "P", "Ga", "Ga", "Ga", "Ga", "P", "P", "P", "P", "Ga", "Ga", "Ga", "Ga", "P", "P", "P", "P", "Rh", "Rh", "Rh", "Rh", "Rh", "Rh", "Rh", "Rh", "Ta", "Ta", "Ta", "Ta", "Rh", "Rh", "Rh", "Rh", "Rh", "Rh", "Rh", "Rh", "Rh", "Rh", "Rh", "Rh", "Rh", "Rh", "Rh", "Rh", "Ta", "Ta", "Ta", "Ta", "Rh", "Rh", "Rh", "Rh", "Rh", "Rh", "Rh", "Rh"], "cartesian_positions_angstrom": [[3.857, 1.916, -13.564], [0.003, 1.916, -13.564], [0.003, 5.77, -13.564], [3.856, 5.77, -13.564], [1.928, 7.696, -13.494], [5.782, 3.843, -13.494], [1.929, 3.843, -13.494], [5.782, 7.697, -13.494], [3.857, 7.695, -11.574], [0.004, 3.842, -11.574], [0.003, 7.695, -11.574], [3.857, 3.842, -11.574], [1.93, 1.914, -11.553], [5.784, 5.767, -11.553], [5.784, 1.914, -11.553], [1.93, 5.767, -11.553], [3.856, 5.769, -10.292], [0.002, 5.769, -10.292], [3.856, 1.915, -10.292], [0.002, 1.915, -10.292], [1.929, 1.928, -8.827], [1.929, 5.781, -8.827], [5.782, 1.928, -8.827], [5.782, 5.782, -8.827], [1.929, 3.853, -7.489], [1.929, 7.707, -7.489], [5.78, 0.0, -7.489], [5.78, 3.854, -7.489], [3.855, 3.855, -6.12], [3.855, 0.001, -6.12], [0.002, 3.855, -6.121], [0.001, 0.001, -6.121], [3.854, 5.781, -4.769], [3.854, 1.927, -4.769], [0.0, 5.781, -4.769], [0.0, 1.927, -4.769], [5.781, 1.927, -3.406], [5.781, 5.781, -3.406], [1.927, 1.927, -3.406], [1.927, 5.781, -3.406], [5.781, 3.854, -2.044], [5.781, 0.0, -2.044], [1.927, 3.854, -2.044], [1.927, 0.0, -2.044], [0.0, 0.0, -0.681], [0.0, 3.854, -0.681], [3.854, 0.0, -0.681], [3.854, 3.854, -0.681], [0.0, 1.927, 0.681], [0.0, 5.781, 0.681], [3.854, 1.927, 0.681], [3.854, 5.781, 0.681], [1.927, 5.781, 2.044], [1.927, 1.927, 2.044], [5.781, 5.781, 2.044], [5.781, 1.927, 2.044], [1.927, 0.0, 3.406], [1.927, 3.854, 3.406], [5.781, 0.0, 3.406], [5.781, 3.854, 3.406], [3.854, 3.854, 4.769], [3.854, 0.0, 4.769], [7.708, 3.854, 4.769], [7.708, 0.0, 4.769], [3.853, 5.78, 6.138], [3.853, 1.926, 6.138], [7.706, 5.78, 6.138], [7.706, 1.926, 6.138], [5.78, 5.78, 7.492], [5.78, 1.926, 7.492], [1.926, 5.781, 7.492], [1.926, 1.927, 7.492], [1.928, 7.706, 8.859], [5.781, 3.852, 8.859], [5.781, 7.706, 8.859], [1.928, 3.853, 8.859], [0.002, 7.703, 10.199], [3.855, 3.849, 10.199], [0.002, 3.849, 10.199], [3.855, 7.703, 10.199], [-0.002, 1.922, 11.667], [-0.002, 5.776, 11.667], [3.852, 5.776, 11.667], [3.852, 1.922, 11.667], [3.853, 7.704, 12.922], [-0.001, 7.704, 12.923], [-0.001, 3.85, 12.923], [3.853, 3.85, 12.923], [5.778, 1.923, 12.947], [1.924, 5.777, 12.947], [5.778, 5.777, 12.947], [1.924, 1.923, 12.947], [1.922, 3.85, 14.868], [5.776, 3.85, 14.868], [5.776, 7.704, 14.868], [1.923, 7.704, 14.868], [3.852, 1.923, 14.938], [3.852, 5.776, 14.938], [-0.002, 1.923, 14.938], [-0.002, 5.776, 14.938], [1.925, 1.922, 16.856], [1.925, 5.776, 16.856], [5.779, 1.922, 16.856], [5.779, 5.776, 16.856], [3.851, 7.703, 16.85], [3.851, 3.849, 16.85], [-0.003, 7.703, 16.85], [-0.003, 3.849, 16.85], [3.851, 1.923, 18.787], [3.851, 5.777, 18.787], [-0.003, 1.923, 18.787], [-0.003, 5.777, 18.787], [1.924, 7.704, 18.788], [1.923, 3.85, 18.788], [5.777, 7.703, 18.788], [5.777, 3.85, 18.788], [1.926, 1.922, 20.723], [1.926, 5.776, 20.722], [5.78, 1.922, 20.722], [5.78, 5.776, 20.723], [3.851, 7.703, 20.716], [3.851, 3.85, 20.716], [-0.002, 7.703, 20.716], [-0.002, 3.85, 20.716]]}, "structure_relaxed_in_r2scan": {"lattice_angstrom": [[7.707, 0.0, 0.0], [0.0, 7.707, 0.0], [-0.006, 0.004, 36.145]], "species": ["Rh", "Rh", "Rh", "Rh", "Ta", "Ta", "Ta", "Ta", "Rh", "Rh", "Rh", "Rh", "Rh", "Rh", "Rh", "Rh", "P", "P", "P", "P", "Ga", "Ga", "Ga", "Ga", "P", "P", "P", "P", "Ga", "Ga", "Ga", "Ga", "P", "P", "P", "P", "Ga", "Ga", "Ga", "Ga", "P", "P", "P", "P", "Ga", "Ga", "Ga", "Ga", "P", "P", "P", "P", "Ga", "Ga", "Ga", "Ga", "P", "P", "P", "P", "Ga", "Ga", "Ga", "Ga", "P", "P", "P", "P", "Ga", "Ga", "Ga", "Ga", "P", "P", "P", "P", "Ga", "Ga", "Ga", "Ga", "P", "P", "P", "P", "Rh", "Rh", "Rh", "Rh", "Rh", "Rh", "Rh", "Rh", "Ta", "Ta", "Ta", "Ta", "Rh", "Rh", "Rh", "Rh", "Rh", "Rh", "Rh", "Rh", "Rh", "Rh", "Rh", "Rh", "Rh", "Rh", "Rh", "Rh", "Ta", "Ta", "Ta", "Ta", "Rh", "Rh", "Rh", "Rh", "Rh", "Rh", "Rh", "Rh"], "cartesian_positions_angstrom": [[3.859, 1.92, -13.54], [0.005, 1.92, -13.54], [0.005, 5.774, -13.54], [3.859, 5.774, -13.54], [1.932, 7.701, -13.481], [5.785, 3.847, -13.481], [1.932, 3.847, -13.481], [5.786, 7.701, -13.481], [3.858, 7.701, -11.596], [0.005, 3.848, -11.596], [0.005, 7.701, -11.596], [3.858, 3.848, -11.596], [1.932, 1.921, -11.557], [5.785, 5.775, -11.557], [5.785, 1.921, -11.557], [1.932, 5.775, -11.557], [3.858, 5.774, -10.286], [0.004, 5.774, -10.286], [3.858, 1.92, -10.286], [0.005, 1.92, -10.286], [1.931, 1.926, -8.844], [1.931, 5.779, -8.844], [5.785, 1.926, -8.844], [5.785, 5.78, -8.844], [1.93, 3.853, -7.5], [1.93, 7.706, -7.5], [5.783, -0.001, -7.5], [5.783, 3.853, -7.5], [3.856, 3.854, -6.138], [3.856, -0.0, -6.137], [0.002, 3.854, -6.138], [0.002, -0.0, -6.138], [3.854, 5.781, -4.769], [3.854, 1.927, -4.769], [0.0, 5.781, -4.769], [0.0, 1.927, -4.769], [5.781, 1.927, -3.406], [5.781, 5.781, -3.406], [1.927, 1.927, -3.406], [1.927, 5.781, -3.406], [5.781, 3.854, -2.044], [5.781, 0.0, -2.044], [1.927, 3.854, -2.044], [1.927, 0.0, -2.044], [0.0, 0.0, -0.681], [0.0, 3.854, -0.681], [3.854, 0.0, -0.681], [3.854, 3.854, -0.681], [0.0, 1.927, 0.681], [0.0, 5.781, 0.681], [3.854, 1.927, 0.681], [3.854, 5.781, 0.681], [1.927, 5.781, 2.044], [1.927, 1.927, 2.044], [5.781, 5.781, 2.044], [5.781, 1.927, 2.044], [1.927, 0.0, 3.406], [1.927, 3.854, 3.406], [5.781, 0.0, 3.406], [5.781, 3.854, 3.406], [3.854, 3.854, 4.769], [3.854, 0.0, 4.769], [7.708, 3.854, 4.769], [7.708, 0.0, 4.769], [3.854, 5.78, 6.138], [3.854, 1.926, 6.138], [7.707, 5.78, 6.138], [7.707, 1.926, 6.138], [5.78, 5.78, 7.508], [5.78, 1.926, 7.508], [1.927, 5.78, 7.508], [1.927, 1.926, 7.508], [1.927, 7.706, 8.875], [5.781, 3.853, 8.875], [5.781, 7.706, 8.875], [1.927, 3.853, 8.875], [-0.0, 7.705, 10.221], [3.854, 3.851, 10.221], [-0.0, 3.851, 10.221], [3.854, 7.705, 10.221], [-0.001, 1.925, 11.667], [-0.001, 5.778, 11.667], [3.853, 5.778, 11.667], [3.853, 1.925, 11.667], [3.853, 7.705, 12.939], [-0.001, 7.705, 12.939], [-0.001, 3.851, 12.939], [3.853, 3.851, 12.939], [5.78, 1.924, 12.979], [1.926, 5.778, 12.979], [5.78, 5.778, 12.979], [1.926, 1.924, 12.979], [1.926, 3.851, 14.865], [5.78, 3.851, 14.865], [5.78, 7.705, 14.865], [1.926, 7.705, 14.865], [3.853, 1.924, 14.924], [3.853, 5.778, 14.924], [-0.001, 1.924, 14.924], [-0.001, 5.778, 14.924], [1.926, 1.924, 16.84], [1.926, 5.778, 16.84], [5.78, 1.924, 16.84], [5.78, 5.778, 16.84], [3.853, 7.705, 16.844], [3.853, 3.851, 16.845], [-0.001, 7.705, 16.845], [-0.001, 3.851, 16.845], [3.853, 1.924, 18.766], [3.853, 5.778, 18.766], [-0.001, 1.924, 18.766], [-0.001, 5.778, 18.766], [1.926, 7.705, 18.766], [1.926, 3.851, 18.766], [5.78, 7.705, 18.766], [5.78, 3.851, 18.766], [1.926, 1.924, 20.687], [1.926, 5.778, 20.687], [5.78, 1.924, 20.687], [5.78, 5.778, 20.687], [3.853, 7.705, 20.692], [3.853, 3.851, 20.692], [-0.001, 7.705, 20.692], [-0.001, 3.851, 20.692]]}}], "notes_on_the_results": {"notes": ["in cell 1 the two interfaces together are rich in the semiconductor's anions, as the search could choose among a face's endings and add atoms; a real contact with fewer to draw on could have another barrier", "a negative interface energy may mean that the two crystals gain by reacting, or may come from where a free chemical potential was put in its range. The barrier is that of the arrangements found, and another search could give a different one", "the search could add or remove atoms at the chemical potentials given, as if from a reservoir, and the interface energy includes what that gained; had the two crystals been their only source, with pure elements left over, the same cells would give 0.68 J/m², or less if those elements reacted in turn"]}, "run_times": ["structure search with the learned potential PET-MAD, 3 runs (122 to 146 atoms): 824 to 1,122 s each on 16 vCPUs (AMD EPYC, Intel Xeon).", "r²SCAN relaxation in our DFT code (124 atoms): 67 s on 16 vCPUs (AMD EPYC).", "r²SCAN single point in our DFT code (124 atoms): 468 s on 16 vCPUs (AMD EPYC)."]}